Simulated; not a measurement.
{"film": "amorphous Ga₂O₃", "defect": "an oxygen vacancy", "method": "Plane-wave PAW DFT in VASP 6.6.1, with the potentials In_d, Ga_d_GW, Zn, O and H, at 450 eV, in a periodic amorphous cell of about 72 metal atoms, made self-consistent at the one k-point (¼, ¼, ¼). Each run begins with a rough one in PBEsol, which in a charged cell gives a BRMIX warning, as it starts from neutral atoms. Every run is a single point at a structure that r²SCAN relaxed in our DFT code, in a cell that a learned potential had quenched. A defect's structure is a minimum from a search about one site. It needn't be the lowest there, nor its charge the stable one. The cell has one defect for about 100 O, and a uniform background cancels any charge. Its O are matched to the perfect film's by the least movement, which also names any vacant site, and a distance from the defect is from the nearest of that site and its H. The O K edge is the absorption of X-rays by one O's 1s electron, in the dipole approximation, as the mean of three polarisations. The cell is made self-consistent, without spin, with a whole 1s electron or half of one taken from that O and from the cell, in the meta-GGA r²SCAN or LAK. With that density held, the empty levels are found at four special k-points. A line's energy is its level, plus the cost in total energy of the whole hole in the same functional, plus one constant for each method, which puts crystalline ZnO's highest peak at 537.6 eV, the median of seven published spectra, which span 1.1 eV. Lines are Gaussians, 1 eV wide at half height, and there are no vibrations or excitations of a second electron. Everything is for 528 to 548 eV. The edge is where the cross-section first reaches 0.25 Mb, the mean energy is weighted by it, and a peak is a maximum that stands out by 3% of the highest. An initial-state shift is the depth of r²SCAN's 1s level with no hole, less the mean in the perfect cell. For that, the levels of the half of the atoms that lie furthest from the defect are aligned with the perfect cell's. The O is the hydroxyl's, or at a vacancy the one within 4 Å whose level the vacancy changes most, up or down. It's compared with the O at the same site of the perfect film. A film's spectrum would be the mean over all its O. In, Ga and Zn count as bonded to O within 2.65, 2.35 and 2.5 Å, and to H within 2.45, 2.2 and 2.25, and H to O within 1.3.", "film's_making": "The film is modelled by 8 cubic, periodic and stoichiometric cells of 180 atoms, with no surface and no hydrogen of their own. A learned potential cooled each from a melt, at 10 K/ps from 1,900 to 700 K, at no pressure. r²SCAN relaxed the cells to zero pressure, though a cube keeps a shear stress of about 1 GPa, and aged them: it put a vacancy (neutral, and +2) or a proton at each O, or a hydride beside each metal atom, relaxed, undid that and relaxed again, and kept any form that was over 0.04 eV lower with no O–O or metal–metal bond. A wider search can still find lower ones. A sputtered or ALD film isn't made so, and its structure may differ.", "known_errors": "At three sites in r²SCAN with a whole hole, a 3×3×3 mesh in place of the four k-points changed the cross-section by 1% on average, and moved the edge and peaks by at most 0.1 eV, though a faint peak can come or go. No larger cell was tried, and no second code has repeated a spectrum.", "lab_check": "Six measured peaks of crystalline β-Ga₂O₃, In₂O₃ and Mg(OH)₂ were compared with our nearest ones. On the scale that we had fixed beforehand, from the highest peaks of ZnO and MgO, r²SCAN's with a whole hole were 1.0 eV off on average, or 30% of the peaks' spacing, which misses our bar of 15%. That matched different peaks of MgO, so after seeing the spectra we set the scale here on ZnO alone. On it the miss is 0.5 eV (15%) with a whole hole in either functional, which is no fresh test. Half a hole does as well on the oxides, but gives no separate first peak in the hydroxide. The heights weren't checked, and we found no measured spectrum of a film like these or of a defect.", "series": "O K edges: oxygen vacancies in amorphous Ga₂O₃", "cell": {"name": "cell 1, site 178", "atoms_with_no_defect": "Ga72 O108", "side_Å": 12.95, "film's_density_g/cm³": 5.26}, "charge": "0", "metals_about_the_vacant_site_in_the_perfect_film": "Ga3", "atoms_within_4_Å_of_the_defect_or_described_below,_by_their_numbers_in_this_cell,_xyz_in_Å": "the vacant site: 0.00 0.00 0.00; Ga 31: -1.12 0.46 -0.61; Ga 6: 0.77 -1.33 -0.54; Ga 58: 1.05 0.37 1.81; O 173: -0.45 2.22 -0.85; O 94: 1.98 -1.04 1.07; O 137: 0.51 -0.81 -2.53; O 116: 1.37 2.09 1.18; O 177: -0.67 0.90 2.59; O 140: -2.63 0.90 0.45; O 157: -0.19 -2.88 -0.06; Ga 17: 1.43 2.50 -0.74; O 170: -2.29 -0.13 -2.03; O 141: 2.58 1.23 -1.67; Ga 40: -2.12 1.82 1.98; O 95: 2.05 -2.66 -1.15; Ga 0: 1.90 0.27 -3.12; O 136: -3.04 -2.31 -0.07; O 114: 1.57 0.17 3.59", "O": "atom 94", "is": "the most changed O within 4 Å", "neighbours_(and_how_many_O_each_metal_has)": "Ga at 1.84 Å (4 O), Ga at 1.96 Å (5 O), Ga at 2.04 Å (4 O)", "from_the_defect_Å": 2.48, "in_the_perfect_film": "Ga at 1.90 Å (5 O), Ga at 1.93 Å (5 O), Ga at 2.00 Å (5 O)", "moved_from_there_Å": 0.13, "initial-state_shift_in_r²SCAN_eV": 0.27, "of_which_the_change_from_the_perfect_film_eV": 0.48, "absorption_in_the_perfect_film": {"cross-section_in_Mb_at_every_0.5_eV_from_528_eV": {"r²SCAN, whole hole": "0.00 0.00 0.00 0.00 0.00 0.00 0.00 0.02 0.10 0.29 0.56 0.96 1.27 1.25 0.99 0.78 0.71 0.72 0.70 0.71 0.81 0.88 0.83 0.67 0.53 0.49 0.45 0.41 0.44 0.49 0.43 0.35 0.30 0.29 0.31 0.34 0.37 0.41 0.44 0.43 0.40", "r²SCAN, half a hole": "0.00 0.00 0.00 0.00 0.00 0.00 0.01 0.05 0.12 0.22 0.36 0.59 0.96 1.32 1.26 0.97 0.84 0.84 0.77 0.78 0.95 1.10 1.05 0.88 0.78 0.69 0.57 0.59 0.67 0.64 0.50 0.40 0.36 0.37 0.38 0.40 0.44 0.48 0.50 0.48 0.45", "LAK, whole hole": "0.00 0.00 0.00 0.00 0.00 0.00 0.01 0.03 0.12 0.31 0.59 0.99 1.29 1.29 1.04 0.75 0.63 0.65 0.65 0.69 0.79 0.84 0.76 0.60 0.48 0.46 0.42 0.39 0.42 0.47 0.44 0.37 0.30 0.29 0.32 0.35 0.38 0.40 0.43 0.43 0.38"}, "peaks_in_eV_(and_Mb)": {"r²SCAN, whole hole": "534.2 (1.30), 538.6 (0.88), 542.5 (0.49), 547.1 (0.44)", "r²SCAN, half a hole": "534.7 (1.35), 538.6 (1.11), 542.1 (0.68), 546.9 (0.50)", "LAK, whole hole": "534.2 (1.33), 538.4 (0.84), 542.6 (0.47), 547.2 (0.43)"}, "edge_eV": {"r²SCAN, whole hole": 532.42, "r²SCAN, half a hole": 532.65, "LAK, whole hole": 532.36}, "mean_energy_eV": {"r²SCAN, whole hole": 538.69, "r²SCAN, half a hole": 539.11, "LAK, whole hole": 538.64}}, "absorption_with_the_defect": {"cross-section_in_Mb_at_every_0.5_eV_from_528_eV": {"r²SCAN, whole hole": "0.00 0.00 0.00 0.00 0.00 0.00 0.01 0.08 0.29 0.56 0.92 1.19 1.12 0.90 0.73 0.70 0.69 0.68 0.66 0.64 0.76 0.90 0.82 0.63 0.51 0.46 0.40 0.34 0.36 0.44 0.46 0.38 0.29 0.26 0.26 0.29 0.33 0.35 0.40 0.46 0.47", "r²SCAN, half a hole": "0.00 0.00 0.00 0.00 0.00 0.00 0.02 0.11 0.30 0.53 0.75 0.89 1.02 1.18 1.08 0.85 0.77 0.80 0.75 0.77 0.96 1.09 0.98 0.83 0.72 0.61 0.48 0.44 0.52 0.62 0.58 0.42 0.33 0.30 0.32 0.34 0.36 0.40 0.47 0.51 0.51", "LAK, whole hole": "0.00 0.00 0.00 0.00 0.00 0.00 0.02 0.11 0.32 0.58 0.95 1.18 1.11 0.91 0.76 0.70 0.65 0.64 0.61 0.61 0.75 0.85 0.76 0.58 0.47 0.42 0.37 0.32 0.35 0.42 0.45 0.38 0.30 0.26 0.26 0.29 0.31 0.34 0.41 0.46 0.46"}, "peaks_in_eV_(and_Mb)": {"r²SCAN, whole hole": "533.6 (1.19), 538.6 (0.90), 542.8 (0.47)", "r²SCAN, half a hole": "534.6 (1.19), 538.5 (1.09), 542.6 (0.63)", "LAK, whole hole": "533.6 (1.18), 538.5 (0.85), 542.9 (0.46)"}, "edge_eV": {"r²SCAN, whole hole": 531.91, "r²SCAN, half a hole": 531.89, "LAK, whole hole": 531.85}, "mean_energy_eV": {"r²SCAN, whole hole": 538.42, "r²SCAN, half a hole": 538.69, "LAK, whole hole": 538.36}}, "change_from_the_perfect_film_eV": {"edge": {"r²SCAN, whole hole": -0.51, "r²SCAN, half a hole": -0.76, "LAK, whole hole": -0.51}, "mean energy": {"r²SCAN, whole hole": -0.28, "r²SCAN, half a hole": -0.42, "LAK, whole hole": -0.28}}, "run_times": ["r²SCAN ground state, with core levels and field gradients, in VASP, 2 runs (179 to 180 atoms): 492 to 642 s each on 16 vCPUs (AMD EPYC).", "r²SCAN single point with a core hole, and its absorption at that density, in VASP, 2 runs (179 to 180 atoms): 1,648 to 2,189 s each on 16 vCPUs (AMD EPYC, Intel Xeon).", "r²SCAN single point with half a core hole, and its absorption at that density, in VASP, 2 runs (179 to 180 atoms): 1,949 to 2,008 s each on 16 vCPUs (AMD EPYC).", "LAK single point with a core hole, and its absorption at that density, in VASP, 2 runs (179 to 180 atoms): 1,957 to 3,284 s each on 16 vCPUs (AMD EPYC).", "LAK ground state, with core levels and field gradients, in VASP, 2 runs (179 to 180 atoms): 582 to 660 s each on 16 vCPUs (Intel Xeon)."]}